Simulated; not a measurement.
{"formula": "La2PdPt4Si3", "space_group": "P-4m2", "property": "Bader charges", "method": {"name": "r²SCAN, with Bader's analysis of the density", "program": "our DFT code", "known_error": "In our tests on over 100 crystals, our DFT code's and VASP's mean charges of an element differed by 0.01 e in the median, and by about 0.3 e at most, in perchlorates, where our DFT code's match a calculation with all the electrons."}, "notes": ["Sites are numbered by element in the order of the structure's list, and are given only where an element's atoms differ by 0.05 e or more.", "A Bader charge is not an oxidation state: in a salt it's usually smaller, and in an alloy it also counts how the atoms share the space.", "Our own script averages the atoms' charges, and gives any maximum of the density on a bond between two like atoms of a non-metal or metalloid to those atoms.", "Electrons between the atoms, as in an electride, count as an atom's unless the density has a maximum there.", "The values leave out spin–orbit coupling."], "structure": {"cell": {"a": 4.272, "c": 10.264}, "sites": [["La", "2g", 0, 0.5, 0.2414], ["Pd", "1a", 0, 0, 0], ["Pt", "1c", 0.5, 0.5, 0.5], ["Pt", "1d", 0, 0, 0.5], ["Pt", "2g", 0, 0.5, 0.8519], ["Si", "1b", 0.5, 0.5, 0], ["Si", "2g", 0, 0.5, 0.6227]], "relaxed_in": "r²SCAN", "starting_structure": "a calculated one from the Alexandria database"}, "values": {"mean_charges_e": {"La": 1.69, "Pd": -0.31, "Pt": -1.33, "Si": 0.75}, "charges_of_unlike_sites_e": {"Pt1": -1.24, "Pt2": -1.26, "Pt3": -1.41, "Si1": 0.21, "Si2": 1.03}, "mean_basin_volumes_Å3": {"La": 20.0, "Pd": 17.3, "Pt": 22.9, "Si": 12.8}}, "ground_state": {"method": "r²SCAN", "program": "our DFT code", "energy_above_hull_meV_per_atom": 80, "magnetic_order": "none"}, "run_times": {"this_property": ["Our DFT code, r²SCAN single point with Bader charges (10 atoms, 486 k-points): 1.9 min on 4 vCPUs (Intel Xeon)."]}}